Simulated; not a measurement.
{"formula": "GdFe3(BO3)4", "space_group": "R32", "property": "the elastic constants, and the bulk, shear and Young's moduli", "method": {"name": "small strains, starting from the crystal as relaxed in r²SCAN+D3", "program": "our DFT code", "run_in": "r²SCAN+D3", "as_run": ["Our DFT code strained the relaxed crystal, in r²SCAN+D3."], "by_quantity": ["bulk modulus: r²SCAN+D3, Hill's mean"], "in_general": "The cell is strained slightly along each independent direction, its atoms are relaxed, and the elastic constants are read from the stresses, in the ground state's own method and magnetic order. The moduli are Hill's means for a dense polycrystal at 0 K. They say how a perfect crystal gives at first, and nothing of when it yields or breaks. Our DFT code, VASP or ABINIT gives the forces and stresses, and our own scripts fit the constants to them. Outside our DFT code they also relax the atoms, and they correct VASP's stress for its cutoff."}, "notes": ["Our DFT code strained the relaxed crystal, in r²SCAN+D3."], "values": {"bulk_modulus_in_GPa": 182, "shear_modulus_in_GPa": 56, "Young's_modulus_in_GPa": 154}, "structure": {"cell": {"a": 9.557, "c": 7.555}, "sites": [["Gd", "3a", 0, 0, 0], ["Fe", "9d", 0.549, 0, 0], ["B", "3b", 0, 0, 0.5], ["B", "9e", 0.4487, 0, 0.5], ["O", "9e", 0.5922, 0, 0.5], ["O", "9e", 0.856, 0, 0.5], ["O", "18f", 0.0243, 0.2117, 0.1828]], "relaxed_in": "r²SCAN+D3", "starting_structure": "a measured one from the Crystallography Open Database"}, "notes_on_the_results": {"notes": ["Elastic constants in GPa (atoms relaxed under strains of about 1%, x along a and y in the plane of a and b): C₁₁ = 335, C₁₂ = 193, C₁₃ = 112, C₃₃ = 214, C₄₄ = 48.6, C₁₄ = 28.7.", "A polycrystal, by Hill's mean: bulk modulus 182 GPa, shear modulus 56.5 GPa, Young's modulus 154 GPa, Poisson's ratio 0.36."]}, "run_times": {"this_calculation": ["Our DFT code, r²SCAN+D3 relaxation in a fixed cell for the elastic constants, 5 runs (40 atoms, 50 k-points, spin-polarised): from 27 s (4 steps) to 1.9 min (5 steps) on 16 vCPUs, summing to 6.3 min."]}}